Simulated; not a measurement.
{"formula": "Sc3MnPd12", "space_group": "P4/mmm", "property": "plasma frequency and Fermi velocity", "method": {"name": "r²SCAN", "program": "The DFT code and BoltzTraP2 26.3.1", "known_error": "In our tests on 28 metals, its plasma frequencies missed the measured ones by 13% in the median and were mostly too high, most of all in the magnets Fe and FeSn, at 1.7 and 2.6 times the measured."}, "notes": ["BoltzTraP2 interpolated the bands from 10008 irreducible k-points. The sums over the Fermi surface are at 300 K, without spin–orbit coupling. The plasma frequency is Drude's, unscreened. All electrons are taken to have one mean free path λ, which isn't calculated. Correlations that make electrons heavier are left out.", "These are the figures of the magnetic order that is given, and can change much with that order.", "The remaining notes are on the crystal's structure and ground state.", "r²SCAN can give a metal moments that are too large, or that the real one lacks, and can choose the wrong order."], "caution": "The crystal's structure or ground state is in some doubt; see the notes after the results.", "values": {"plasma_frequency_eV": 4.24, "rms_fermi_velocity_1e5_m_per_s": 3.79, "resistivity_times_mean_free_path_1e-16_ohm_m2": 13.0, "lowest_plasma_frequency_eV": 3.69, "highest_plasma_frequency_eV": 4.49, "resistivity_times_mean_free_path_along_best_axis_1e-16_ohm_m2": 11.7, "resistivity_times_mean_free_path_along_worst_axis_1e-16_ohm_m2": 16.5, "spin_polarisation_of_current_percent": -15}, "structure": {"cell": {"a": 3.958, "c": 15.817}, "sites": [["Sc", "1a", 0, 0, 0], ["Sc", "2g", 0, 0, 0.2525], ["Mn", "1b", 0, 0, 0.5], ["Pd", "1c", 0.5, 0.5, 0], ["Pd", "1d", 0.5, 0.5, 0.5], ["Pd", "2h", 0.5, 0.5, 0.252], ["Pd", "4i", 0, 0.5, 0.1261], ["Pd", "4i", 0, 0.5, 0.3781]], "relaxed_in": "r²SCAN", "starting_structure": "a calculated one from the Alexandria database"}, "ground_state": {"method": "r²SCAN", "program": "dft", "energy_above_hull_meV_per_atom": 6, "magnetic_order": "ferromagnetic", "kind_of_order_is_decided_in_this_method": false}, "notes_on_the_results": {"notes": ["The plasma frequency is 4.49 eV in the ab plane and 3.69 along c, with a root mean square of 4.24.", "The resistivity times λ is 11.7 × 10⁻¹⁶ Ω m² in the ab plane and 16.5 along c, with a harmonic mean of 13.0.", "The mean plasma frequency is 2.77 eV for the majority spin and 3.21 eV for the minority spin, which add in squares. In these sums the two spins have 0.39 and 0.35 states per eV and atom, with root-mean-square velocities of 3.42 and 4.15 × 10⁵ m/s. With one relaxation time, the current's spin polarisation is 15%, in favour of the minority spin.", "The remaining notes are on the crystal's structure and ground state.", "The magnetic order is undecided, since the lowest states are too close to rank with confidence."]}, "run_times": {"this_property": ["r²SCAN single point with band energies, 69 runs (16 atoms, 1,152 k-points, spin-polarised): from 43 s (bands at 160 k-points) to 4.0 min (bands at 294 k-points) on 16 vCPUs, summing to 2.0 h.", "BoltzTraP2, band interpolation and Boltzmann transport, 5 runs (16 atoms): from 11 s (22 bands, 44 irreducible k-points) to 36 s (22 bands, 1,356 irreducible k-points) on 4 vCPUs (AMD EPYC), summing to 90 s.", "BoltzTraP2, band interpolation and Boltzmann transport, 2 runs (16 atoms, 22 bands): 83 s (3,750 irreducible k-points) and 11 min (10,008 irreducible k-points) on 32 vCPUs.", "Together these used 39 vCPU-hours."]}}